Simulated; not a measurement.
{"formula": "In5Bi3", "space_group": "I4/mcm", "property": "phonon-limited electrical resistivity", "method": {"name": "An attempt at harmonic phonons and their coupling to the electrons by linear response in r²SCAN, without spin–orbit coupling", "program": "dft", "known_error": "In our tests, several metals that have been made had an imaginary phonon in PBEsol, and of the 48 that didn't, three had one in r²SCAN."}, "notes": ["The second relaxation and the linear response have no dispersion forces."], "values": {"resistivity_300K_microohm_cm": null}, "structure": {"cell": {"a": 8.425, "c": 12.701}, "sites": [["In", "4c", 0, 0, 0], ["In", "16l", 0.1449, 0.6449, 0.1662], ["Bi", "4a", 0, 0, 0.25], ["Bi", "8h", 0.3455, 0.8455, 0]], "relaxed_in": "r²SCAN+rVV10", "starting_structure": "a calculated one from the Materials Project"}, "ground_state": {"method": "r²SCAN+rVV10", "program": "dft", "energy_above_hull_meV_per_atom": 54, "magnetic_order": "none"}, "notes_on_the_results": {"notes": ["No value is given. In r²SCAN it has an imaginary harmonic phonon, of 1.8i meV at q = (0.5, 0.5, 0) in the reciprocal axes of the cell that is given, which is small enough to be an error of the meshes or the functional. In that phonon, Bi has 75% of the atoms' mean square displacement and In 25%. That displacement is 61% in the plane of a and b and 39% along c. Of the mean square motion between Bi and its nearest neighbours (In), 23% is along the bonds and the rest across them. There were 2 runs, in which the phonons' mesh, the k-points and the Fermi surface's mesh stood for supercells of the following widths. At 12, 36 and 95 Å, a calculated phonon was imaginary, at 1.9i meV. At 12, 48 and 95 Å, a calculated phonon was imaginary, at 1.8i meV. For the linear response, the crystal was first relaxed again in r²SCAN, where its volume is 2.5% larger and its cell's proportions change by 3%. Spin–orbit coupling is left out, which may matter with Bi."]}, "run_times": {"this_property": ["r²SCAN single point, 2 runs (16 atoms): 10 s (3×3×3 k-mesh) and 27 s (200 k-points) on 4 vCPUs.", "r²SCAN relaxation (16 atoms, 5×5×5 k-mesh, 7 steps): 9 s on 16 vCPUs (AMD EPYC).", "r²SCAN DFPT electron–phonon coupling with its ground state, Boltzmann resistivity and Eliashberg equations, completed despite an imaginary phonon, 2 runs (16 atoms, 4-point q-mesh, 2,048-point fine k- and q-mesh): 40 min (108 k-points) and 47 min (256 k-points) on 60 vCPUs (Intel Xeon).", "Together these used 87 vCPU-hours."]}}